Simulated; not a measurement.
{"formula": "PbPdCl4", "space_group": "I-4m2", "property": "electric field gradients and quadrupole couplings", "method": {"name": "r²SCAN+rVV10", "program": "dft", "known_error": "In our tests on 74 crystals, 83 quadrupole couplings of various elements lay typically 10% from the measured ones, and within 25% four times in five, though small ones can be far off."}, "notes": ["The gradients are for atoms at rest. Vzz is the tensor's principal value of largest size. A coupling is the size of eQVzz/h, for the isotope's tabulated quadrupole moment Q (Stone, IAEA, INDC(NDS)-0833, 2021).", "Spin–orbit coupling is left out, which can move the gradients at and beside Pb. In our tests it moved some heavy elements' by next to nothing, and Bi's in Bi₂Se₃ by over half.", "We haven't compared a gradient at Pb with measurement, so the known error doesn't cover it.", "The remaining notes are on the crystal's structure and ground state.", "In our tests on compounds of Rh, Ir, Pd, Pt or Au with oxygen or a halogen, the gap in r²SCAN+rVV10 was typically 30 to 50% narrower than HSE06's, which may itself be too wide."], "caution": "Some of these results are doubtful; see the notes after them.", "values": {"sites": {"Pb": {"Vzz_1e21_V_per_m2": -3.24, "asymmetry": 0.0}, "Pd": {"Vzz_1e21_V_per_m2": null}, "Cl": {"Vzz_1e21_V_per_m2": -15.6, "asymmetry": 1.0, "isotope": "35Cl", "quadrupole_coupling_size_MHz": 30.8, "highest_NQR_line_MHz": 17.7}}}, "structure": {"cell": {"a": 6.789, "c": 7.168}, "sites": [["Pb", "2a", 0, 0, 0], ["Pd", "2c", 0, 0.5, 0.25], ["Cl", "8h", 0.2401, 0.7401, 0.25]], "relaxed_in": "r²SCAN+rVV10", "starting_structure": "a calculated one from the Alexandria database"}, "ground_state": {"method": "r²SCAN+rVV10", "program": "dft", "energy_above_hull_meV_per_atom": 69, "magnetic_order": "none"}, "notes_on_the_results": {"notes": ["In 10²¹ V/m², Vzz comes out as −18.1 (asymmetry 0.00) at Pd. That isn't given as a value, since it's what is left of large parts that cancel, on which our codes have disagreed.", "By Löwdin's projections, Cl's p orbital along the axis of Vzz holds 1.97 electrons, and the two across it 1.71 each on average. These counts move charge from anions to cations, so they compare only between sites with like neighbours, and to about 0.03 electron. In our tests such counts followed large changes of a gradient, but not always those of about 10%.", "Where the asymmetry is near 1, Vzz's sign and axis say little."]}, "run_times": {"this_property": ["r²SCAN+rVV10 single point with electric field gradients (6 atoms, 256 k-points): 17 s on 4 vCPUs (Intel Xeon).", "r²SCAN+rVV10 single point (6 atoms, 256 k-points): 22 s on 4 vCPUs (Intel Xeon).", "Together these used 2.6 vCPU-minutes."]}}